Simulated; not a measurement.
{"formula": "Pd2PtCu5", "space_group": "I4/mmm", "property": "relaxed structure and formation energy", "method": {"name": "r²SCAN", "program": "dft", "known_error": "On alloys and other crystals with few anions or none in our tests, it missed measured formation enthalpies by 0.05 eV per atom and volumes by 1.5% on average. Its competing phases and elements may have used any of our builds. Put on one zero, their energies agreed within 0.13 meV per atom in nine of ten, but about one magnetic run in fifty ended in another state."}, "notes": ["A learned potential took the relaxation's first steps, and DFT finished it. No distortion of lower symmetry was looked for, except any that an order of spins or orbitals brings, so the crystal may be unstable against one.", "The values with spin–orbit coupling rest on a further run, with no atom moved. All the others leave it out.", "The hull is built from a list of measured and predicted phases of these elements, in the same method. Most of those were relaxed by a learned potential and then loosely by DFT, which in a few left the potential's cell as it was.", "In our tests the cohesive energies of 22 transition metals missed by 0.4 eV per atom on average, and a compound carries its elements' errors in proportion.", "The states at the Fermi level are averaged over about 0.1 eV.", "A label such as Cu1 counts that element's sites, in the structure's order.", "The formation energy is relative to fcc Pd (ferromagnetic in r²SCAN, unlike the real metal; the moments lower that metal by about 10 meV per Pd atom), fcc Pt and fcc Cu.", "Our list of phases has no other structure of this formula, so none was compared."], "values": {"formation_energy_eV_per_atom": -0.131, "energy_above_hull_meV_per_atom": 10, "cohesive_energy_eV_per_atom": 4.3, "band_gap_eV": 0.0, "states_at_fermi_level_per_eV_per_atom": 0.34, "unenhanced_sommerfeld_coefficient_mJ_per_K2_per_mol_of_atoms": 0.8, "density_g_per_cm3": 11.68, "volume_Å3_per_atom": 12.89, "magnetic_order": "none", "formation_energy_with_spin_orbit_eV_per_atom": -0.125, "band_gap_with_spin_orbit_eV": 0.0, "states_at_fermi_level_with_spin_orbit_per_eV_per_atom": 0.35, "dimensions_of_bonding": 3, "is_polar": false, "nearest_neighbours_Å": {"Cu–Cu": 2.58, "Pt–Cu": 2.58, "Pd–Cu": 2.62}, "neighbours": {"Pd": "8 Cu (4 at 2.62 and 4 at 2.63 Å) and 4 Pd at 2.70 Å [cuboctahedron]", "Pt": "12 Cu (8 at 2.58 and 4 at 2.70 Å) [cuboctahedron]", "Cu1": "8 Cu at 2.58 Å and 4 Pt at 2.70 Å [cuboctahedron]", "Cu2": "2 Pt at 2.58 Å, 6 Cu (2 at 2.58 and 4 at 2.70 Å) and 4 Pd (2 at 2.62 and 2 at 2.63 Å) [cuboctahedron]"}, "shortest_distances_of_other_pairs_Å": {"Pd–Pt": 3.52, "Pt–Pt": 3.82}, "lowest_mixture_of_other_formulas": [{"formula": "PdCu", "space_group": "Pm-3m", "share_of_atoms": 0.5, "formation_energy_eV_per_atom": -0.124, "structure_is_from": "the Materials Project"}, {"formula": "PtCu3", "space_group": "Pm-3m", "share_of_atoms": 0.5, "formation_energy_eV_per_atom": -0.158, "structure_is_from": "the Materials Project"}], "energy_above_that_mixture_meV_per_atom": 10}, "structure": {"cell": {"a": 3.823, "c": 14.113}, "sites": [["Pd", "4e", 0, 0, 0.2497], ["Pt", "2a", 0, 0, 0], ["Cu", "2b", 0, 0, 0.5], ["Cu", "8g", 0, 0.5, 0.1224]], "relaxed_in": "r²SCAN", "before_relaxation": {"source": "a calculated one from the Alexandria database", "space_group": "I4/mmm", "cell": {"a": 3.846, "c": 14.474}, "sites": [["Pd", "4e", 0, 0, 0.2496], ["Pt", "2a", 0, 0, 0], ["Cu", "2b", 0, 0, 0.5], ["Cu", "8g", 0, 0.5, 0.1224]]}}, "notes_on_the_results": {"notes": ["The relaxed crystal is itself among the listed phases, one from Alexandria.", "No lower state came from starting with parallel or opposed spins."]}, "run_times": {"relaxation_and_ground_state": ["The learned potential PET-MAD, first guess at the structure, which DFT may not use (8 atoms): 12 s on 4 vCPUs (AMD EPYC).", "r²SCAN single point, 11 runs: from 8 s (8 atoms, 100 k-points, spin-polarised) to 33 s (16 atoms, 196 k-points, spin-polarised, light settings) on 4 vCPUs (AMD EPYC), summing to 2.7 min.", "r²SCAN single point, 2 runs (16 atoms, spin-polarised, light settings): 15 s (200 k-points) and 35 s (288 k-points) on 16 vCPUs (AMD EPYC).", "r²SCAN relaxation (8 atoms, 400 k-points, 6 steps): 17 s on 4 vCPUs (AMD EPYC).", "r²SCAN single point with band energies (8 atoms, 400 k-points, bands at 184 k-points): 23 s on 4 vCPUs (AMD EPYC).", "r²SCAN single point with density of states (8 atoms, 243 k-points, 1,944-point k-mesh for the density of states): 19 s on 4 vCPUs (AMD EPYC).", "r²SCAN+SOC single point with density of states (8 atoms, 243 k-points, 1,944-point k-mesh for the density of states): 16 s on 16 vCPUs (AMD EPYC).", "Together these used 33 vCPU-minutes."]}}